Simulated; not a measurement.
{"series": "Single impacts of Ar on Ge(100)-(2×1), with one Cl on each dimer atom, along the normal, aimed at a point 0.1 Å from the middle of the widest gap between the top atoms", "what_changes": "the impact's energy", "about": "These values are gathered from the members' own records, and the series may have further members that aren't given here. A pair of members is compared in the methods that have both. The methods disagree on it if two put it in opposite orders, each by more than any stated margin, and it's otherwise too close to tell if one is within that margin. Signs are counted likewise. A percentage is null where the mean size is within the margin. Agreement between methods doesn't show that they're right.", "quantities": [{"quantity": "the share of its energy that the projectile takes away, in %", "methods_and_checks": ["Each value is from one trajectory of a neutral atom into a slab at rest, by Born–Oppenheimer dynamics in VASP in the functional that is named. It hasn't been checked against measurements. The periodic cells are small, which can change what leaves and the damage. Such cells were tested against much larger ones with Ar, on a learned potential. Where either cell lost an atom off its top, both lost as many in about 70%. The counts of broken bonds differed by 28% of their mean. Bonds are judged by distance."], "members": [{"member": "25 eV", "note": "In r²SCAN: The Ar is reflected, and keeps 2.91 eV (11.6% of its energy). Nothing else leaves within 632 fs. The impact reaches the slab's back, so the slab wasn't relaxed. Its own record lists a doubt.", "r²SCAN": 11.6}, {"member": "50 eV", "note": "In r²SCAN: The Ar is reflected, and keeps 4.12 eV (8.2% of its energy). Knocked out through the back: Ge. The impact reaches the slab's back, so the slab wasn't relaxed. Its own record lists a doubt.", "r²SCAN": 8.2}]}, {"quantity": "the projectile's greatest depth beneath the host's highest atom, in Å", "methods_and_checks": ["Each value is from one trajectory of a neutral atom into a slab at rest, by Born–Oppenheimer dynamics in VASP in the functional that is named. It hasn't been checked against measurements."], "members": [{"member": "25 eV", "note": "Its own record lists a doubt.", "r²SCAN": 1.19}, {"member": "50 eV", "note": "Its own record lists a doubt.", "r²SCAN": 1.41}]}, {"quantity": "the greatest kinetic energy of any of the slab's atoms, in eV", "methods_and_checks": ["Each value is from one trajectory of a neutral atom into a slab at rest, by Born–Oppenheimer dynamics in VASP in the functional that is named. It hasn't been checked against measurements."], "members": [{"member": "25 eV", "note": "Its own record lists a doubt.", "r²SCAN": 12.48}, {"member": "50 eV", "note": "Its own record lists a doubt.", "r²SCAN": 35.53}]}, {"quantity": "the potential energy at the step with the greatest force on the projectile, in eV", "methods_and_checks": ["Single points in VASP on structures from one r²SCAN trajectory for each member, counted from the slab at rest and the projectile far away. All the methods share those structures, and what an impact leaves is partly chance, so their agreement doesn't make a jump between members a trend. No such energy has been checked against a measurement."], "members": [{"member": "25 eV", "note": "Its own record lists a doubt.", "r²SCAN": 17.97, "r²SCAN+rVV10": 17.74, "PBEsol": 16.95, "RPBE": 18.6}, {"member": "50 eV", "note": "Its own record lists a doubt.", "r²SCAN": 34.37, "r²SCAN+rVV10": 34.14, "PBEsol": 33.0, "RPBE": 34.93}], "agreement": {"margin": 0.2, "all methods": {"on_each_member's_sign": {"agree": 2, "disagree": 0}, "on_each_pair's_order": {"agree": 1, "disagree": 0}}, "r²SCAN+rVV10 against r²SCAN": {"on_each_member's_sign": {"agree": 2, "disagree": 0}, "on_each_pair's_order": {"agree": 1, "disagree": 0}, "mean_difference": -0.23, "mean_absolute_difference_as_percent_of_the_mean_size": 0.9, "mean_absolute_difference_in_changes_between_members_as_percent_of_their_mean_size": 0.0}, "PBEsol against r²SCAN": {"on_each_member's_sign": {"agree": 2, "disagree": 0}, "on_each_pair's_order": {"agree": 1, "disagree": 0}, "mean_difference": -1.19, "mean_absolute_difference_as_percent_of_the_mean_size": 4.6, "mean_absolute_difference_in_changes_between_members_as_percent_of_their_mean_size": 2.1}, "RPBE against r²SCAN": {"on_each_member's_sign": {"agree": 2, "disagree": 0}, "on_each_pair's_order": {"agree": 1, "disagree": 0}, "mean_difference": 0.595, "mean_absolute_difference_as_percent_of_the_mean_size": 2.3, "mean_absolute_difference_in_changes_between_members_as_percent_of_their_mean_size": 0.4}}}]}